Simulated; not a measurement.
{"material": "amorphous SiO₂/largely crystalline HfO₂ with an oxide layer of 75% Lu and 25% Ge", "family": "dipole layers between amorphous silica and largely crystalline hafnia", "design": {"dopant": "Ge", "codopant": "Lu", "share": 75}, "added_cations_1e14_per_cm2": {"Ge": 1.81, "Lu": 5.44}, "method": "Learned potentials made this structure. NEP89 quenched the two films, and PET-MAD relaxed them, and then, with every mass set to 25 u, melted the middle of the stack at 5000 K, held it at 3200 K for 4.5 ps, cooled it to 1400 K in 9 ps and then to 100 K, and relaxed it. r²SCAN at 500 eV (PAW, Γ point, dipole correction) then relaxed it for up to 12 steps, towards 0.12 eV/Å. Atoms tagged 0 stayed where the potentials put them, and those tagged 2 moved as one body. The undoped stacks' and crystalline oxides' values were calculated beforehand in the DFT code, with the same PAW files. A threshold shift is the vacuum step of a blank, which is the same stack with a layer of HfO₂, less this stack's.", "check_against_measurements": "This method missed its check: for six elements, differences between mean shifts were 0.32 V off, where 0.25 was allowed and predicting no change gives 0.44. That supports a large change's direction, and not its size. The other quantities are unchecked. No measured shift was compared for Ge. No measured shift was compared for Lu.", "limits": "There is no silicon channel, gate metal or fixed charge, and the layer was put at the interface by hand. The potentials have no explicit long-range electrostatics. PET-MAD's energies favour large dipoles more than r²SCAN's do, so it probably exaggerates differences between layers. The slab's free faces can set its gap. The melt's height is fixed by an assumed volume for each oxide, which the added thickness mostly repeats.", "note": "This is one small glass. Its step scatters from glass to glass by 0.6 to 1.2 V, depending on the layer, so only the mean of many is a prediction. A state's shares are as the DFT code divides it among the atoms, and another division would give other shares.", "zero_of_the_shifts": "The blank only adds HfO₂ to HfO₂, which should shift nothing, yet its vacuum step lies 0.26 ± 0.05 V from that of the stack with no layer, for an unknown cause. So the zero of these shifts is unsure by about that much, and those from the blank were mostly more negative than the measured ones. This layer's mean shift is negative from the blank and positive from the stack with no layer, so the calculation doesn't show which way it moves a threshold.", "threshold_shift_of_all_cells_V": {"mean": -0.256, "standard_error": 0.082, "cells": 127, "mean_from_the_stack_with_no_layer": 0.015}, "r2SCAN": {"vacuum_step_hafnia_less_silica_eV": -0.776, "slab_gap_eV": 3.617, "highest_filled_state_shares": {"Si": 0.0, "O": 0.96, "Hf": 0.04, "Ge": 0.0, "Lu": 0.0}, "lowest_empty_state_shares": {"Si": 0.1, "O": 0.59, "Hf": 0.05, "Ge": 0.16, "Lu": 0.1}, "threshold_shift_V": -1.529, "largest_force_left_eV_per_angstrom": 0.081, "dopants": {"Ge": {"effective_coordination_number": 3.96, "oxygen_bond_angstrom": 1.762, "share_of_its_oxygens_on_Si": 0.88, "share_of_its_oxygens_on_Hf": 0.0}, "Lu": {"effective_coordination_number": 5.07, "oxygen_bond_angstrom": 2.191, "share_of_its_oxygens_on_Si": 0.54, "share_of_its_oxygens_on_Hf": 0.62}}, "Si_O_Si_bridges": 36, "oxygens_on_one_Si": 24, "O_O_bonds": 0}, "structure_from_the_learned_potentials": {"cell_angstrom": [10.5, 10.5, 29.0], "elements": "Si O Si Si Si O O Si O O Si O O O O O Si O Si O O O O Si O Si Si O O O O Si O O O Si Si Si O O O Si Si Si Si O Si O O O O O O Si O O Si O O O O O O O O O Si O O Si O O Hf Hf O O O O Hf O Hf O O O O O O O Hf O O O O Hf Hf O O O Hf Hf O O Hf Hf O O O Hf O O O O O O O Hf Hf O Hf O O O O O O O O Hf O Hf O Hf Hf O O Hf O Hf O Hf O Hf Hf O Ge O O O O Lu Lu O O O O O Lu Lu Ge O O Lu O Lu O", "tags": "000101000001100001110101011000110100001110110110101011000011010011101011212221211122111211212222122122212211221122212211112211121211211221221111111111111111111111111", "positions_angstrom": [[4.517, 4.554, 6.102], [3.075, 4.313, 6.795], [4.161, 9.939, 6.119], [2.434, 7.382, 13.384], [8.043, 7.101, 6.185], [4.205, 0.609, 10.131], [4.951, 3.144, 5.445], [3.866, 0.668, 8.6], [1.1, 3.578, 8.462], [8.564, 9.489, 8.551], [5.426, 1.963, 6.462], [0.967, 0.551, 12.605], [9.766, 2.792, 15.401], [9.339, 2.092, 8.19], [1.422, 2.11, 6.355], [8.844, 5.83, 5.588], [1.598, 0.598, 6.935], [8.033, 8.908, 11.026], [4.678, 0.353, 11.616], [10.38, 9.858, 10.6], [9.036, 8.365, 6.247], [3.813, 4.471, 10.379], [6.899, 2.22, 7.028], [10.037, 4.546, 11.558], [2.257, 0.732, 8.414], [5.446, 4.755, 10.603], [8.795, 9.991, 10.093], [7.51, 6.721, 7.682], [4.508, 1.939, 7.816], [8.569, 0.456, 6.293], [0.841, 7.978, 17.915], [0.128, 9.488, 17.893], [5.689, 4.797, 7.209], [7.58, 3.884, 16.692], [2.621, 10.382, 5.9], [6.006, 6.187, 7.981], [9.541, 4.578, 6.304], [8.461, 1.982, 6.809], [6.6, 6.314, 15.643], [5.794, 5.96, 9.564], [8.128, 0.974, 10.395], [9.264, 9.726, 7.083], [2.193, 1.525, 13.015], [8.543, 2.541, 16.496], [1.624, 3.633, 6.909], [5.16, 9.364, 11.899], [0.535, 9.542, 12.089], [5.227, 0.574, 5.647], [5.665, 5.119, 12.144], [0.638, 4.596, 6.044], [3.503, 0.681, 12.657], [5.017, 7.252, 7.26], [1.769, 8.448, 12.273], [8.242, 8.877, 12.633], [9.304, 4.631, 7.937], [4.519, 5.859, 5.111], [5.155, 7.275, 5.634], [0.322, 10.137, 7.128], [2.773, 5.781, 12.829], [5.846, 1.43, 11.933], [6.736, 7.377, 5.25], [3.156, 0.203, 16.956], [4.384, 8.617, 5.212], [4.37, 9.854, 7.759], [3.241, 7.61, 17.01], [0.954, 5.113, 10.916], [10.286, 4.146, 14.568], [8.979, 3.137, 5.787], [9.823, 8.918, 12.979], [10.008, 3.449, 8.822], [7.729, 2.987, 12.682], [2.49, 3.062, 12.37], [3.657, 2.948, 22.369], [2.112, 1.577, 19.761], [8.9, 1.537, 21.884], [3.659, 1.575, 23.843], [1.91, 4.065, 22.067], [0.245, 2.654, 20.198], [0.158, 2.951, 22.364], [3.512, 5.351, 15.893], [5.376, 1.262, 19.791], [7.342, 7.637, 13.243], [5.406, 1.537, 21.883], [3.655, 6.835, 23.814], [1.998, 5.447, 18.36], [3.73, 2.667, 20.264], [5.478, 2.442, 18.116], [1.912, 9.322, 22.055], [4.955, 6.418, 16.837], [1.257, 4.519, 15.111], [7.158, 4.396, 23.887], [0.122, 5.496, 20.042], [3.654, 4.393, 23.889], [0.161, 8.205, 22.335], [5.406, 5.543, 23.453], [8.906, 4.062, 22.072], [7.472, 10.098, 13.339], [3.664, 9.631, 23.873], [8.911, 0.281, 23.461], [0.346, 4.118, 18.611], [5.406, 4.063, 22.077], [0.16, 4.396, 23.882], [7.16, 8.202, 22.339], [3.843, 9.183, 18.233], [0.157, 6.835, 23.807], [5.403, 6.79, 21.861], [7.108, 2.783, 20.208], [8.982, 6.781, 19.783], [5.415, 9.32, 22.058], [1.91, 6.795, 21.857], [5.572, 8.063, 17.824], [3.625, 0.178, 19.722], [7.155, 1.577, 23.844], [0.162, 9.633, 23.873], [0.16, 1.576, 23.834], [7.171, 9.114, 18.604], [3.662, 8.203, 22.337], [7.155, 6.836, 23.816], [6.676, 3.936, 18.637], [5.398, 5.34, 18.384], [10.327, 5.408, 17.035], [7.132, 0.174, 19.951], [8.902, 6.792, 21.858], [7.164, 9.632, 23.878], [8.381, 5.094, 18.757], [0.938, 0.102, 18.841], [0.035, 8.051, 20.254], [1.909, 5.543, 23.446], [8.378, 7.487, 17.815], [7.155, 2.949, 22.37], [9.074, 5.244, 14.747], [5.624, 8.804, 13.705], [8.907, 5.543, 23.448], [10.409, 3.807, 12.976], [7.34, 7.942, 20.191], [5.413, 0.281, 23.462], [1.914, 1.539, 21.882], [8.365, 5.844, 16.67], [8.91, 9.32, 22.056], [1.913, 0.281, 23.459], [9.107, 9.83, 18.475], [1.674, 6.949, 19.683], [1.71, 6.305, 16.411], [3.326, 8.042, 19.896], [2.506, 4.644, 11.486], [7.54, 1.402, 16.024], [3.916, 7.826, 13.876], [9.628, 3.445, 10.396], [6.382, 3.458, 10.142], [1.369, 1.212, 16.458], [6.728, 1.517, 14.02], [1.716, 2.682, 18.036], [0.177, 10.054, 16.394], [1.46, 7.235, 14.644], [9.305, 2.44, 17.932], [2.172, 1.927, 14.581], [3.339, 3.902, 14.424], [4.958, 1.216, 16.43], [7.231, 2.297, 11.144], [5.558, 10.398, 18.098], [5.413, 10.328, 14.867], [7.447, 5.455, 13.203], [8.911, 5.631, 11.762], [9.008, 1.184, 19.745], [5.032, 2.695, 14.833]]}, "structure_after_r2SCAN": {"cell_angstrom": [10.5, 10.5, 29.0], "elements": "Si O Si Si Si O O Si O O Si O O O O O Si O Si O O O O Si O Si Si O O O O Si O O O Si Si Si O O O Si Si Si Si O Si O O O O O O Si O O Si O O O O O O O O O Si O O Si O O Hf Hf O O O O Hf O Hf O O O O O O O Hf O O O O Hf Hf O O O Hf Hf O O Hf Hf O O O Hf O O O O O O O Hf Hf O Hf O O O O O O O O Hf O Hf O Hf Hf O O Hf O Hf O Hf O Hf Hf O Ge O O O O Lu Lu O O O O O Lu Lu Ge O O Lu O Lu O", "tags": "000101000001100001110101011000110100001110110110101011000011010011101011212221211122111211212222122122212211221122212211112211121211211221221111111111111111111111111", "positions_angstrom": [[4.517, 4.554, 6.102], [3.075, 4.313, 6.795], [4.161, 9.939, 6.119], [2.461, 7.323, 13.384], [8.043, 7.101, 6.185], [4.22, 0.579, 10.125], [4.951, 3.144, 5.445], [3.866, 0.668, 8.6], [1.1, 3.578, 8.462], [8.564, 9.489, 8.551], [5.426, 1.963, 6.462], [1.01, 0.495, 12.573], [9.736, 2.737, 15.4], [9.339, 2.092, 8.19], [1.422, 2.11, 6.355], [8.844, 5.83, 5.588], [1.598, 0.598, 6.935], [8.056, 8.905, 11.032], [4.709, 0.313, 11.608], [10.417, 9.801, 10.581], [9.036, 8.365, 6.247], [3.841, 4.425, 10.371], [6.899, 2.22, 7.028], [10.062, 4.524, 11.576], [2.257, 0.732, 8.414], [5.47, 4.723, 10.592], [8.831, 9.972, 10.098], [7.51, 6.721, 7.682], [4.508, 1.939, 7.816], [8.569, 0.456, 6.293], [0.798, 7.962, 17.94], [0.073, 9.467, 17.928], [5.689, 4.797, 7.209], [7.556, 3.856, 16.66], [2.621, 10.382, 5.9], [6.006, 6.187, 7.981], [9.541, 4.578, 6.304], [8.461, 1.982, 6.809], [6.593, 6.316, 15.599], [5.798, 5.942, 9.559], [8.196, 0.97, 10.41], [9.264, 9.726, 7.083], [2.223, 1.476, 13.005], [8.508, 2.506, 16.494], [1.624, 3.633, 6.909], [5.194, 9.327, 11.905], [0.575, 9.484, 12.069], [5.227, 0.574, 5.647], [5.689, 5.083, 12.131], [0.638, 4.596, 6.044], [3.544, 0.645, 12.659], [5.017, 7.252, 7.26], [1.8, 8.381, 12.262], [8.276, 8.86, 12.637], [9.304, 4.631, 7.937], [4.519, 5.859, 5.111], [5.155, 7.275, 5.634], [0.322, 10.137, 7.128], [2.795, 5.719, 12.838], [5.882, 1.392, 11.911], [6.736, 7.377, 5.25], [3.105, 0.162, 16.94], [4.384, 8.617, 5.212], [4.37, 9.854, 7.759], [3.204, 7.582, 17.001], [0.98, 5.083, 10.936], [10.277, 4.092, 14.577], [8.979, 3.137, 5.787], [9.858, 8.886, 12.969], [10.008, 3.449, 8.822], [7.743, 2.966, 12.688], [2.512, 3.011, 12.359], [3.575, 2.928, 22.392], [2.04, 1.563, 19.787], [8.818, 1.517, 21.907], [3.577, 1.556, 23.866], [1.828, 4.046, 22.09], [0.167, 2.643, 20.219], [0.076, 2.932, 22.388], [3.503, 5.304, 15.924], [5.305, 1.25, 19.804], [7.383, 7.61, 13.223], [5.324, 1.518, 21.906], [3.573, 6.816, 23.837], [1.939, 5.421, 18.387], [3.652, 2.654, 20.277], [5.413, 2.423, 18.109], [1.83, 9.303, 22.078], [4.949, 6.428, 16.799], [1.243, 4.453, 15.14], [7.076, 4.377, 23.911], [0.062, 5.475, 20.07], [3.572, 4.374, 23.912], [0.079, 8.186, 22.358], [5.324, 5.524, 23.476], [8.824, 4.043, 22.096], [7.509, 10.07, 13.36], [3.581, 9.612, 23.896], [8.828, 0.262, 23.484], [0.282, 4.11, 18.63], [5.323, 4.044, 22.1], [0.078, 4.376, 23.905], [7.078, 8.183, 22.362], [3.78, 9.153, 18.243], [0.075, 6.816, 23.83], [5.321, 6.771, 21.884], [7.032, 2.772, 20.213], [8.912, 6.742, 19.817], [5.333, 9.301, 22.081], [1.828, 6.776, 21.88], [5.52, 8.05, 17.828], [3.557, 0.173, 19.715], [7.073, 1.558, 23.868], [0.08, 9.614, 23.896], [0.077, 1.557, 23.857], [7.115, 9.083, 18.643], [3.58, 8.184, 22.36], [7.073, 6.816, 23.839], [6.642, 3.885, 18.607], [5.449, 5.346, 18.314], [10.293, 5.392, 17.034], [7.061, 0.151, 19.978], [8.82, 6.772, 21.881], [7.082, 9.613, 23.902], [8.361, 5.044, 18.749], [0.885, 0.068, 18.88], [-0.052, 8.02, 20.273], [1.827, 5.524, 23.469], [8.315, 7.452, 17.842], [7.073, 2.93, 22.393], [9.073, 5.194, 14.752], [5.656, 8.746, 13.709], [8.825, 5.524, 23.471], [10.424, 3.762, 12.984], [7.27, 7.914, 20.217], [5.33, 0.262, 23.485], [1.831, 1.52, 21.905], [8.342, 5.819, 16.686], [8.828, 9.301, 22.079], [1.831, 0.262, 23.482], [9.051, 9.802, 18.511], [1.603, 6.927, 19.713], [1.698, 6.261, 16.428], [3.248, 8.034, 19.907], [2.534, 4.59, 11.483], [7.5, 1.36, 16.041], [3.947, 7.764, 13.866], [9.641, 3.441, 10.397], [6.423, 3.436, 10.133], [1.326, 1.196, 16.46], [6.735, 1.483, 14.02], [1.633, 2.649, 18.05], [0.118, 10.046, 16.431], [1.482, 7.178, 14.64], [9.238, 2.406, 17.943], [2.174, 1.87, 14.572], [3.325, 3.858, 14.448], [4.933, 1.148, 16.427], [7.265, 2.276, 11.146], [5.498, 10.374, 18.123], [5.431, 10.274, 14.857], [7.456, 5.43, 13.228], [8.936, 5.604, 11.787], [8.94, 1.162, 19.771], [5.027, 2.644, 14.825]]}, "run_times": ["melt and quench of 2 cells with the learned potential PET-MAD, 64 runs (165 atoms): 2,014 to 6,081 s each on 4 vCPUs (AMD EPYC, Intel Xeon).", "r²SCAN relaxation, 128 runs (165 atoms): 111 to 1,196 s each on 16 vCPUs (AMD EPYC, Intel Xeon).", "HSE06 single point, 4 runs (165 atoms): 721 to 975 s each on 16 vCPUs (AMD EPYC, Intel Xeon)."]}